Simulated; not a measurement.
{"formula": "Eu3SiO6", "space_group": "Cmc2_1", "property": "magnetic ground state among collinear orders", "method": {"name": "r²SCAN", "program": "dft", "known_error": "On compounds whose moments are Eu's in our tests, it told rightly whether a magnet has a net moment or is an antiferromagnet in 40 of 65, gave a net moment to 25 of the 51 antiferromagnets, and gave moments to all 6 that have no magnetic order. Its competing phases and elements may have used any of our builds. Put on one zero, their energies agreed within 0.13 meV per atom in nine of ten, but about one magnetic run in fifty ended in another state."}, "notes": ["The moments are spins alone, and a site's is that within a sphere whose radius is about 0.4 of its atom's shortest bond.", "A label such as Eu1 counts that element's sites, in the structure's order.", "The polarisation is averaged over about 0.1 eV.", "r²SCAN can make the volume of a compound of divalent Eu 5% too small. It also binds trivalent Eu too weakly, by about 0.6 eV for each Eu atom beyond its usual error, in our test against measurement.", "r²SCAN can choose the wrong magnetic order in a metal."], "caution": "Some of these results are doubtful; see the notes after them.", "structure": {"cell": {"a": 9.103, "b": 11.458, "c": 5.483}, "sites": [["Eu", "4a", 0, 0.1026, 0], ["Eu", "8b", 0.1953, 0.3958, 0.0334], ["Si", "4a", 0, 0.3076, 0.5777], ["O", "4a", 0, 0.2922, 0.2807], ["O", "4a", 0, 0.4445, 0.671], ["O", "8b", 0.1424, 0.2459, 0.711], ["O", "8b", 0.1592, 0.012, 0.2699]], "relaxed_in": "r²SCAN", "starting_structure": "a guess, made by putting other elements into another crystal's structure, and relaxing or resizing it with learned potentials"}, "values": {"magnetic_order": "ferromagnetic", "kind_of_order_is_decided_in_this_method": false, "net_moment_μB_per_formula_unit": 19.0, "magnetisation_T": 1.55, "site_moments_μB": {"Eu1": 6.16, "Eu2": 6.17, "O4": -0.09}, "spin_polarisation_at_fermi_level_percent": 100, "whole_band_gap_of_the_insulating_spin_eV": 5.1, "list_of_orders": [{"order": "parallel spins", "energy_meV_per_magnetic_atom": 0}, {"order": "spins opposed in none of the Eu2–Eu2 pairs at 3.56 Å, none of the Eu1–Eu1 pairs at 3.61 Å, all of the Eu1–Eu2 pairs at 3.81 Å and none of the Eu2–Eu2 pairs at 5.08 Å", "energy_meV_per_magnetic_atom": 1.7}, {"order": "spins opposed in half of the Eu2–Eu2 pairs at 3.56 Å, none of the Eu1–Eu1 pairs at 3.61 Å, 1/4 of the Eu1–Eu2 pairs at 3.81 Å and half of the Eu2–Eu2 pairs at 5.08 Å", "energy_meV_per_magnetic_atom": 8.7}, {"order": "spins opposed in none of the Eu2–Eu2 pairs at 3.56 Å, all of the Eu1–Eu1 pairs at 3.61 Å, none of the Eu1–Eu2 pairs at 3.81 Å and all of the Eu2–Eu2 pairs at 5.08 Å", "energy_meV_per_magnetic_atom": 10.7}]}, "ground_state": {"method": "r²SCAN", "program": "dft", "energy_above_hull_meV_per_atom": 0}, "notes_on_the_results": {"notes": ["By their coarse meshes of k-points, the list's energies can be several meV off.", "Its Eu has a moment of about 6 μB, which marks it as trivalent, or nearly so. The real trivalent ion has no moment in its ground state, since its orbital moment, which is left out here, cancels its spin. r²SCAN also puts its one empty majority-spin 4f level at or just above the Fermi level, which closes any real gap or makes it far too narrow.", "The magnetic order is undecided, since the lowest states are too close to rank with confidence. One of them has opposed spins and no net moment, and the values are for another. The pairs that O bridges at over 140° are Eu–O–Eu at 5.08 Å (142°).", "This is the lowest state found from 19 collinear starts. The list's distances and energies, per Eu, are from rougher runs with fewer k-points, on the structure relaxed from parallel spins. With the full k-points, and relaxed only where that promised a gain, the best other state lies 1.7 meV per Eu higher. The list leaves out further states, from +11.6 up.", "It is a half-metal, with its gap in the minority spin. r²SCAN puts europium's filled 4f states too high, which often closes a gap, and then makes its magnetic order and spin polarisation unreliable. In that functional the crystal's electrons nearly fill whole bands, so the real one may well be a semiconductor."]}}